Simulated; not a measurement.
{"formula": "Ba5PdSe4", "space_group": "I4/mmm", "property": "band gap under pressure", "method": {"name": "r²SCAN+rVV10, from cells of slightly less and more volume with the shape and atoms relaxed, at 0 K", "program": "dft", "known_error": "In our tests of r²SCAN on nine mostly stiff crystals without moments, the gap's dE/d ln V was on average 1.0 eV from the measured one and its dE/dP 7 meV per GPa, though a soft crystal's error per GPa can be many times that."}, "caution": "The crystal's structure or ground state is in some doubt; see the notes after the results.", "structure": {"cell": {"a": 4.653, "c": 32.87}, "sites": [["Ba", "2a", 0, 0, 0], ["Ba", "4e", 0, 0, 0.1998], ["Ba", "4e", 0, 0, 0.4013], ["Pd", "2b", 0, 0, 0.5], ["Se", "4e", 0, 0, 0.0997], ["Se", "4e", 0, 0, 0.3006]], "relaxed_in": "r²SCAN+rVV10", "starting_structure": "a calculated one from the Alexandria database"}, "values": {"gap_slope_with_pressure_meV_per_GPa": -59.6, "gap_slope_with_log_volume_eV": 2.32, "least_direct_gap_slope_with_log_volume_eV": 2.32, "hydrostatic_bulk_modulus_GPa": 38.9}, "ground_state": {"method": "r²SCAN+rVV10", "program": "dft", "energy_above_hull_meV_per_atom": 43, "band_gap_eV": 0.65, "magnetic_order": "none"}, "notes_on_the_results": {"notes": ["With 2% less and more volume (steps of 0.02 in ln V), and the shape and atoms relaxed, the pressure changes by +0.81 and −0.75 GPa, which is a bulk modulus of 38.9 GPa. Each 1% of volume changes a by 0.33% and c by 0.34%.", "The r²SCAN+rVV10 gap changes by −48 meV when squeezed and by +44 meV when stretched, so dE/d ln V is 2.32 eV and dE/dP is −59.6 meV per GPa.", "The gap stays direct, so the least direct gap has nearly the same slope.", "The remaining notes are on the crystal's structure and ground state.", "At its size, the gap in r²SCAN+rVV10 is typically 20 to 40% too narrow, by our tests, and can be under half the real one."]}, "run_times": {"this_property": ["r²SCAN+rVV10 relaxation in a fixed cell, 5 runs (10 atoms, 128 k-points): from 10 s (2 steps) to 14 s (3 steps) on 16 vCPUs (AMD EPYC), summing to 58 s.", "r²SCAN+rVV10 single point with band energies, 3 runs (10 atoms, 81 k-points, bands at 25 k-points): 20 s each on 4 vCPUs (AMD EPYC), summing to 60 s.", "Together these used 19 vCPU-minutes."]}}